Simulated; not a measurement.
{"formula": "Rb2Cu3F8", "space_group": "C2/m", "property": "refractive index and optical absorption", "method": {"name": "r²SCAN by independent particles, moved to HSE06's gap, without excitons, local fields, phonons or spin–orbit coupling", "program": "dft", "known_error": "We have no test on magnets, and in our tests on 54 other crystals with direct gaps over 1.2 eV, it missed the refractive index measured below the gap by 3% on average."}, "notes": ["The onsets share the error of HSE06's gap. In our tests on 44 magnetic insulators of 3d metals, HSE06 missed the measured gap, mostly an edge of absorption, by 0.7 eV on average, and was usually too wide.", "The remaining notes are on the crystal's structure and ground state.", "r²SCAN can choose the wrong magnetic order, or give one to a crystal that really has none."], "caution": "Some of these results are doubtful; see the notes after them.", "structure": {"cell": {"a": 11.824, "b": 5.875, "c": 6.36, "beta": 105.79}, "sites": [["Rb", "4i", 0.2896, 0, 0.8305], ["Cu", "2a", 0, 0, 0], ["Cu", "4h", 0, 0.2497, 0.5], ["F", "4i", 0.1012, 0, 0.4617], ["F", "4i", 0.3941, 0, 0.5027], ["F", "8j", 0.0729, 0.2219, 0.868]], "relaxed_in": "r²SCAN", "starting_structure": "a calculated one from the Alexandria database"}, "values": {"refractive_index_at_long_wavelengths": 1.44, "electronic_permittivity": 2.08, "refractive_index_at_589_nm": 1.45, "refractive_index_at_589_nm_by_polarisation": {"at 50° from c": 1.42, "at 34° from a": 1.45, "along b": 1.48}, "birefringence_at_long_wavelengths": 0.059, "birefringence_at_589_nm": 0.063, "abbe_number": 70, "onset_of_direct_absorption_at_1_per_μm_eV": 5.27, "onset_above_band_gap_eV": 0.8, "onset_of_direct_absorption_at_10_per_μm_eV": 5.47, "direct_absorption_at_589_nm_per_μm": 0, "efficiency_of_an_ideal_solar_cell_0.5_μm_thick_by_direct_absorption_percent": 0.0}, "ground_state": {"method": "r²SCAN", "program": "dft", "energy_above_hull_meV_per_atom": 74, "magnetic_order": "antiferromagnetic"}, "notes_on_the_results": {"notes": ["Every transition is moved up by 3.34 eV, which makes the least direct gap 4.48 eV, as in HSE06. That is also its band gap, to within 0.02 eV.", "The transition across r²SCAN's least direct gap is forbidden or nearly so: its Kane energy 2|p|²/m is under 0.01 eV. No transition at that point up to 3.0 eV higher has a mean Kane energy of 1 eV.", "Direct absorption that is under 1 per μm, but can still matter in a thick piece, begins at the least direct gap of 4.48 eV.", "Some polarisation reaches 1 per μm at 4.49 eV, and each has done so by 6.02 eV. But they don't all reach it at once until 6.79 eV.", "Up to 11 eV, the mean ε₂, smoothed by 0.1 eV, has 6 peaks, of which the lowest in energy and the most prominent are 0.53 at 5.5 eV, 0.26 at 6.1 eV, 1.6 at 8.2 eV and 1.3 at 9.5 eV.", "The shift exceeds the gap that it corrects, so the strength of the absorption near the edge is uncertain. Where that absorption is strong, the index is uncertain too, even at long wavelengths. In a magnet one shift for all transitions is crude, and those within an ion's own shell, which colour many such crystals, are missing.", "The remaining notes are on the crystal's structure and ground state.", "Without a U, the gap in r²SCAN of a compound with moments on an open d shell can be several times too narrow."]}, "run_times": {"this_property": ["HSE06 single point with band energies (26 atoms, 18 k-points, bands at 6 k-points, spin-polarised): 69 s on 16 vCPUs (Intel Xeon).", "r²SCAN single point with independent-particle optics (26 atoms, 120 k-points, 218 bands, k·p interpolation between the k-points, spin-polarised): 3.3 min on 16 vCPUs (Intel Xeon).", "r²SCAN single point with independent-particle optics (26 atoms, 120 k-points, 1 k-point for the optics, 35 empty bands, spin-polarised): 67 s on 16 vCPUs (Intel Xeon).", "Together these used 90 vCPU-minutes."]}}